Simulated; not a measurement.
{"formula": "GeTaS3", "space_group": "Pnma", "property": "Bader charges", "method": {"name": "r²SCAN+rVV10, with Bader's analysis of the density", "program": "our DFT code", "known_error": "In our tests on over 100 crystals, our DFT code's and VASP's mean charges of an element differed by 0.01 e in the median, and by about 0.3 e at most, in perchlorates, where our DFT code's match a calculation with all the electrons."}, "notes": ["Sites are numbered by element in the order of the structure's list, and are given only where an element's atoms differ by 0.05 e or more.", "A Bader charge is not an oxidation state: in a salt it's usually smaller, and in an alloy it also counts how the atoms share the space.", "Our own script averages the atoms' charges, and gives any maximum of the density on a bond between two like atoms of a non-metal or metalloid to those atoms.", "Electrons between the atoms, as in an electride, count as an atom's unless the density has a maximum there.", "The values leave out spin–orbit coupling."], "structure": {"cell": {"a": 14.736, "b": 3.401, "c": 9.172}, "sites": [["Ge", "4c", 0.1926, 0.25, 0.133], ["Ta", "4c", 0.4419, 0.25, 0.8853], ["S", "4c", 0.1809, 0.25, 0.3958], ["S", "4c", 0.4184, 0.25, 0.6113], ["S", "4c", 0.4392, 0.25, 0.1524]], "relaxed_in": "r²SCAN+rVV10", "starting_structure": "a calculated one from the Alexandria database"}, "values": {"mean_charges_e": {"Ge": 0.91, "Ta": 1.94, "S": -0.95}, "charges_of_unlike_sites_e": {"S1": -0.97, "S2": -0.85, "S3": -1.04}, "mean_basin_volumes_Å3": {"Ge": 20.7, "Ta": 12.4, "S": 26.6}}, "ground_state": {"method": "r²SCAN+rVV10", "program": "our DFT code", "energy_above_hull_meV_per_atom": 96, "magnetic_order": "none"}, "run_times": {"this_property": ["Our DFT code, r²SCAN+rVV10 single point with Bader charges (20 atoms, 216 k-points): 26 s on 16 vCPUs (AMD EPYC)."]}}